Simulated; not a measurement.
{"formula": "NiCuAu", "space_group": "Cmcm", "property": "band gap", "method": {"name": "HSE06, without phonons or spin–orbit coupling", "program": "dft", "known_error": "In our tests HSE06 closed several narrow gaps, of up to 0.3 eV, and an optical one of 0.75 eV. A zero can also be false where the real crystal has a lower symmetry."}, "caution": "The crystal's structure or ground state is in some doubt; see the notes after the results.", "structure": {"cell": {"a": 3.654, "b": 11.413, "c": 3.788}, "sites": [["Ni", "4c", 0, 0.2481, 0.25], ["Cu", "4c", 0, 0.5932, 0.25], ["Au", "4c", 0, 0.9097, 0.25]], "relaxed_in": "r²SCAN", "starting_structure": "a calculated one from the Alexandria database"}, "values": {"band_gap_eV": 0.0}, "ground_state": {"method": "r²SCAN", "program": "dft", "energy_above_hull_meV_per_atom": 87, "band_gap_eV": 0.0, "band_gap_with_spin_orbit_eV": 0.0, "magnetic_order": "ferromagnetic", "kind_of_order_is_decided_in_this_method": false}, "notes_on_the_results": {"notes": ["Neither spin has a gap at the Fermi level in HSE06.", "The remaining notes are on the crystal's structure and ground state.", "The magnetic order is undecided, since the lowest states are too close to rank with confidence. DFT often gives a metal weak moments that the real one lacks, so this one's may not be real."]}, "run_times": {"this_property": ["HSE06 single point with band energies (6 atoms, 300 k-points, bands at 12 k-points, spin-polarised): 9.8 min on 16 vCPUs (AMD EPYC).", "HSE06 single point (6 atoms, 300 k-points, spin-polarised): 6.8 min on 16 vCPUs (AMD EPYC).", "Together these used 4.4 vCPU-hours."]}}